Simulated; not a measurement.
{"formula": "K2FePuO6", "space_group": "Fm-3m", "property": "refractive index and optical absorption", "method": {"name": "r²SCAN+U by independent particles, moved to HSE06's gap, without excitons, local fields, phonons or spin–orbit coupling", "program": "dft", "known_error": "We have no test on magnets, and in our tests on 54 other crystals with direct gaps over 1.2 eV, it missed the refractive index measured below the gap by 3% on average."}, "notes": ["In a magnet one shift for all transitions is crude, and those within an ion's own shell, which colour many such crystals, are missing. With Pu, spin–orbit coupling could lower the edge by anything from almost nothing to about 1.2 eV, and no value from this spectrum is corrected for that. If p, d or f levels of Pu form a band edge, spin–orbit coupling mixes them, which can brighten a weak or forbidden transition, though not one that parity forbids. r²SCAN+U misplaces the f levels of Pu, so the transitions from or to them are unreliable.", "Spin–orbit coupling, which is left out, splits a partly filled f shell, and may change the gap and this spectrum markedly.", "The onsets share the error of HSE06's gap. We have no test on such magnets, and in our tests on four magnetic dioxides of actinides HSE06 missed the measured gap by 0.3 eV on average.", "The remaining notes are on the crystal's structure and ground state.", "A partly filled 5f shell has several states in r²SCAN, and a calculation can end in one that is up to 0.1 eV per atom above the lowest, with another gap and another ranking of the magnetic orders.", "r²SCAN puts the filled 5f levels of plutonium too high and the empty ones too low, so the real gap may be much wider than r²SCAN's, as it was by 1.5 to 2 eV in our tests of three dioxides.", "With spin–orbit coupling a gap in r²SCAN+U is usually too narrow, so it needn't be nearer the real one than the gap without.", "r²SCAN+U can choose the wrong magnetic order, or give one to a crystal that really has none."], "caution": "Some of these results are doubtful; see the notes after them.", "values": {"refractive_index_at_long_wavelengths": 2.51, "electronic_permittivity": 6.28, "refractive_index_at_589_nm": 2.85, "abbe_number": null, "onset_of_direct_absorption_at_1_per_μm_eV": 2.58, "onset_above_band_gap_eV": 0.03, "onset_of_direct_absorption_at_10_per_μm_eV": 2.69, "direct_absorption_at_589_nm_per_μm": 0, "efficiency_of_an_ideal_solar_cell_0.5_μm_thick_by_direct_absorption_percent": 11.0}, "structure": {"cell": {"a": 8.066}, "sites": [["K", "8c", 0.25, 0.25, 0.25], ["Fe", "4a", 0, 0, 0], ["Pu", "4b", 0.5, 0.5, 0.5], ["O", "24e", 0.2505, 0, 0]], "relaxed_in": "r²SCAN+U (U = 2.5 eV on Fe)", "starting_structure": "a calculated one from the Alexandria database"}, "ground_state": {"method": "r²SCAN+U", "program": "dft", "energy_above_hull_meV_per_atom": 6, "magnetic_order": "ferromagnetic"}, "notes_on_the_results": {"notes": ["Every transition is moved up by 0.79 eV, which makes the least direct gap 2.55 eV, as in HSE06. That is also its band gap.", "The transition across r²SCAN+U's least direct gap, at L, is forbidden or nearly so: its Kane energy 2|p|²/m is under 0.01 eV. The first transition at that point whose mean Kane energy is 1 eV or more lies 2.56 eV higher.", "Up to 10 eV, the mean ε₂, smoothed by 0.1 eV, has 5 peaks, of which the lowest in energy and the most prominent are 6.9 at 2.9 eV, 7.7 at 4.3 eV, 3.1 at 6.9 eV and 2.4 at 7.5 eV.", "The index rises by 0.5800 from 656 to 486 nm, for an Abbe number of 3.2, which doesn't count, since the crystal absorbs at or near those wavelengths.", "Sunlight (AM1.5G) offers 5.6 mA/cm² above the band gap of 2.55 eV, of which a film 500 nm thick on a mirror, with no reflection at its front, absorbs 5.3. With only the radiative loss of a perfect absorber with that gap, a film's efficiency would be 11.0%.", "The remaining notes are on the crystal's structure and ground state.", "The ground state's moments on plutonium are the spins alone, without the orbital moments that spin–orbit coupling brings. The real moments on plutonium, and their order, may be quite different, or they may vanish."]}, "run_times": {"this_property": ["HSE06 single point, 2 runs (10 atoms, 4×4×4 k-mesh, spin-polarised): 21 to 25 s each on 16 vCPUs.", "PBEsol+U single point, 2 runs (10 atoms, 3×3×3 k-mesh, spin-polarised): 4 to 5 s each on 4 vCPUs (Intel Xeon).", "PBEsol+U search for the lowest filling of the orbitals (10 atoms, 3×3×3 k-mesh, spin-polarised, light settings): 27 s on 4 vCPUs (Intel Xeon).", "r²SCAN+U single point with independent-particle optics, 2 runs (10 atoms, 7×7×7 k-mesh, spin-polarised): 24 s (1 k-point for the optics, 32 empty bands) and 3.0 min (47 empty bands, k·p interpolation between the k-points) on 4 vCPUs (Intel Xeon).", "Together these used 28 vCPU-minutes."]}}